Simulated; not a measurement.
{"formula": "Dy2Cu2In", "space_group": "P4/mbm", "property": "plasma frequency and Fermi velocity", "method": {"name": "r²SCAN", "program": "Our DFT code and BoltzTraP2 26.3.1", "known_error": "In our tests on 28 metals, its plasma frequencies missed the measured ones by 13% in the median and were mostly too high, most of all in the magnets Fe and FeSn, at 1.7 and 2.6 times the measured."}, "notes": ["BoltzTraP2 interpolated the bands from 1694 irreducible k-points. The sums over the Fermi surface are at 300 K, without spin–orbit coupling. The plasma frequency is Drude's, unscreened. All electrons are taken to have one mean free path λ, which isn't calculated. Correlations that make electrons heavier are left out.", "The remaining notes are on the crystal's structure and ground state.", "Dy is calculated as trivalent, with its 4f electrons held in the core, so their moment and levels are left out. Its PAW file is pslibrary's, regenerated with an added f projector that was set by agreement with VASP."], "structure": {"cell": {"a": 7.487, "c": 3.701}, "sites": [["Dy", "4g", 0.1733, 0.6733, 0], ["Cu", "4h", 0.3804, 0.8804, 0.5], ["In", "2b", 0, 0, 0.5]], "relaxed_in": "r²SCAN", "starting_structure": "a calculated one from the Open Quantum Materials Database"}, "values": {"plasma_frequency_eV": 3.82, "rms_fermi_velocity_1e5_m_per_s": 3.88, "resistivity_times_mean_free_path_1e-16_ohm_m2": 14.2, "lowest_plasma_frequency_eV": 3.16, "highest_plasma_frequency_eV": 4.87, "resistivity_times_mean_free_path_along_best_axis_1e-16_ohm_m2": 9.74, "resistivity_times_mean_free_path_along_worst_axis_1e-16_ohm_m2": 18.4}, "ground_state": {"method": "r²SCAN", "program": "our DFT code", "energy_above_hull_meV_per_atom": 0, "magnetic_order_without_4f_moments": "none"}, "notes_on_the_results": {"notes": ["The plasma frequency is 3.16 eV in the ab plane and 4.87 along c, with a root mean square of 3.82. On their own k-mesh, these sums have 0.77 states per eV and atom at the Fermi level.", "The resistivity times λ is 18.4 × 10⁻¹⁶ Ω m² in the ab plane and 9.74 along c, with a harmonic mean of 14.2."]}, "run_times": {"this_property": ["Our DFT code, r²SCAN single point with band energies (10 atoms, 216 k-points, bands at 48 k-points): 17 s on 4 vCPUs (AMD EPYC).", "Our DFT code, r²SCAN single point with band energies, 9 runs (10 atoms, 216 k-points): from 10 s (bands at 110 k-points) to 29 s (bands at 847 k-points) on 16 vCPUs (AMD EPYC), summing to 2.7 min.", "BoltzTraP2, band interpolation and Boltzmann transport, 5 runs (10 atoms, 8 bands): from 5 s (48 irreducible k-points) to 26 s (1,694 irreducible k-points) on 4 vCPUs (AMD EPYC), summing to 55 s.", "Together these used 47 vCPU-minutes."]}}